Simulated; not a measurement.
{"material": "amorphous Si₇₁Sr₁₉La₁₀ oxide", "nominal_atomic_percent": {"La": 3.62, "O": 63.77, "Si": 25.72, "Sr": 6.88}, "how_its_cells_were_made": "The learned potential PET-MAD-S 1.6 cooled 6 melts of about 101 atoms (starting temperature 3900 to 4200 K) at 86 to 93 K/ps, with its pressure corrected to DFT's, to 45% of their starting temperature, and then to 300 K in a few ps. VASP, in r²SCAN+rVV10 without spin, then relaxed each glass's atoms and volume at 0 K. Springs kept the hot anions from pairing. So fast a quench leaves more disorder than a real glass has, and the composition may really crystallise or unmix.", "cell": "Number 2 of 6. One cell's values scatter about the glass's.", "atoms_in_the_cell": {"La": 4, "O": 65, "Si": 26, "Sr": 7}, "structure": {"method": "A learned potential's quench, last relaxed in r²SCAN+rVV10 by our DFT code.", "cubic_cell_side_angstrom": 11.375, "positions_angstrom": {"La": [[1.24, 9.02, 2.29], [5.39, 1.2, 0.51], [6.95, 2.45, 3.78], [1.55, 7.3, 6.01]], "O": [[9.17, 1.94, 8.69], [0.7, 4.34, 7.1], [4.68, 5.59, 4.59], [7.65, 7.59, 9.43], [2.12, 9.36, 4.9], [3.78, 9.57, 2.23], [2.35, 6.84, 3.76], [9.72, 7.19, 1.14], [2.6, 7.74, 8.36], [4.0, 7.65, 6.2], [8.2, 7.43, 3.5], [10.63, 8.39, 3.28], [8.35, 10.35, 4.22], [8.81, 3.82, 3.38], [6.14, 5.45, 9.52], [10.46, 0.32, 2.09], [9.55, 3.63, 6.52], [9.56, 10.72, 6.47], [8.34, 5.45, 10.92], [7.3, 3.57, 7.96], [10.96, 5.32, 11.0], [3.0, 0.37, 5.5], [4.06, 7.82, 0.21], [1.4, 2.41, 5.53], [4.7, 9.99, 4.71], [9.49, 0.44, 11.0], [9.63, 4.52, 8.88], [3.73, 1.34, 9.88], [3.57, 2.71, 0.89], [0.66, 1.04, 0.0], [6.29, 9.68, 2.82], [7.21, 1.64, 10.36], [0.75, 0.4, 4.05], [7.53, 0.58, 2.19], [9.5, 3.06, 11.05], [5.37, 3.12, 5.37], [6.49, 6.93, 0.37], [0.03, 8.93, 6.63], [2.52, 3.92, 10.01], [3.28, 4.6, 2.63], [5.25, 8.3, 8.58], [4.77, 6.83, 2.51], [7.45, 0.93, 5.83], [1.04, 6.97, 0.98], [8.61, 9.43, 1.75], [3.64, 9.94, 7.21], [7.24, 8.16, 6.8], [10.91, 10.37, 8.8], [4.86, 3.29, 8.72], [11.1, 4.56, 4.65], [11.13, 9.9, 0.43], [5.08, 10.35, 0.03], [11.19, 2.66, 2.9], [0.69, 0.16, 6.75], [4.42, 5.26, 0.47], [5.46, 5.21, 7.01], [10.54, 6.29, 6.47], [3.08, 4.4, 6.19], [2.49, 2.44, 7.89], [9.66, 1.2, 4.5], [7.29, 10.07, 8.72], [2.4, 9.72, 0.1], [10.95, 5.02, 2.13], [5.78, 3.48, 1.99], [4.86, 0.61, 2.82]], "Si": [[5.94, 4.4, 8.32], [8.91, 3.38, 7.97], [9.25, 8.06, 2.48], [4.32, 3.95, 1.53], [5.0, 6.71, 0.92], [8.79, 1.74, 10.32], [11.0, 10.36, 7.22], [1.93, 3.37, 6.7], [4.87, 10.44, 3.13], [8.72, 0.13, 5.33], [1.46, 0.8, 5.47], [6.85, 8.6, 8.28], [3.62, 5.99, 3.4], [10.36, 4.04, 3.3], [3.33, 10.15, 5.59], [7.73, 10.45, 2.68], [11.01, 6.22, 1.05], [3.89, 9.45, 0.54], [9.6, 4.58, 10.48], [4.66, 4.47, 5.77], [10.84, 1.15, 3.39], [3.36, 2.78, 9.27], [10.74, 4.74, 6.21], [10.86, 0.09, 0.52], [3.92, 8.33, 7.65], [7.15, 6.37, 10.37]], "Sr": [[6.33, 0.83, 8.05], [9.21, 9.42, 10.33], [2.36, 6.36, 10.29], [1.81, 11.08, 9.59], [9.35, 8.15, 5.59], [6.04, 7.75, 4.71], [1.25, 3.17, 0.71]]}}, "density": {"method": "The volume that VASP's r²SCAN+rVV10 gave after the learned potential's quench.", "known_error": "It was 4% from the measured density (root mean square) in 45 oxide glasses and dense films.", "g_per_cm3": 3.32}, "thermal_conductivity": {"method": "Calculated by the harmonic theory of Allen and Feldman, in r²SCAN+rVV10 without spin, by our plane-wave PAW DFT code. That relaxed the cell's atoms again at its volume, to 0.003 eV/Å, and found its force constants by perturbation theory, at 500 eV and Γ. They were interpolated to 4×4×4 wavevectors, with the long-ranged forces of the Born charges. A mode's diffusivity sums its couplings to the others by the heat flux, and we gave that sum's delta function a Gaussian's standard deviation of 1.3 meV, which is four spacings of the lower half of the modes. The modes have Bose–Einstein statistics, and the structure is frozen at every temperature. Anharmonicity, the long free paths of sound waves, any electrons' heat and a film's interfaces are left out.", "known_error": "It usually reads low, and it failed its check on films. For about 55 bulk oxide glasses at room temperature, it gave a median 0.8 of the measured value, and 0.65 to 1.1 for eight in ten. About a quarter of those were measured as diffusivities, which we multiplied by our own heat capacities. For 19 oxide and nitride films the median was 0.8 too, but that range was 0.5 to 1.6, and it predicted the changes between one laboratory's films no better than assuming none. In–Zn and In–Ga–Zn oxides read 0.45 to 0.75, and no oxide of Hf or Zr could be checked. Other temperatures are nearly unchecked, and the cold values can be much lower still, as Si₃N₄'s was at 100 K.", "at_300_k_w_per_m_k": 0.655, "along_x_y_and_z_at_300_k_w_per_m_k": [0.691, 0.604, 0.669], "by_temperature_w_per_m_k": {"100 K": 0.364, "150 K": 0.476, "200 K": 0.554, "250 K": 0.611, "300 K": 0.655, "400 K": 0.716, "500 K": 0.756, "600 K": 0.783}}, "dielectric_response": {"method": "Perturbation theory in r²SCAN+rVV10 by our DFT code, on a shifted 2×2×2 mesh, with the ions' part from the harmonic modes at Γ. One soft mode can dominate that part in a cell.", "known_error": "These weren't themselves checked against measurements. In 356 oxide cells both constants were a median 2% above those of a method in VASP, whose static constant erred by about 25% against measured oxides. That one was 1.6 to 1.8 times too high for five of nine films with much La or Zr, and only 0.4 to 0.6 of the four highest measured constants, those of Nb₂O₅, SrTa₂O₆, LaLuO₃ and a bismuth borate.", "electronic_dielectric_constant": 2.61, "static_dielectric_constant": 7.65, "mean_born_charges_e": {"La": 3.83, "O": -1.76, "Si": 3.15, "Sr": 2.47}}, "run_times": ["r²SCAN+rVV10 relaxation, perturbation theory with a field and Allen–Feldman sums in our DFT code (102 atoms): 436 s on 16 vCPUs (AMD EPYC)."]}